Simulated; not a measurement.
{"formula": "Pt2PdIn", "space_group": "P4/mmm", "property": "optical response and colour of a metal", "method": {"name": "r²SCAN", "program": "dft", "known_error": "In our tests on 21 metals, its reflectance near 633 nm missed the measured one by 4 percentage points in the median, but by 19 to 28 in copper, TiN and AuAl₂, and in an earlier test by 38 in VN."}, "notes": ["The spectrum is that of independent particles, without local fields or spin–orbit coupling. The free electrons' damping isn't calculated, but taken as 0.1 eV. The transitions between bands are smeared by 0.1 eV, and their lifetimes, which would smooth peaks and dips, are left out.", "A reflectance is a flat surface's at normal incidence, and the colour is that of its mirror reflection in daylight. They and ε are means over polarisations. The film is free-standing and has that mean ε, and the sunlight is AM1.5G. The sphere is far smaller than the wavelength, and a value for a range is a mean over photon energy.", "The lowest plasmon is taken as the first energy at which ε₁ rises through zero with an ε₂ under 2, or under 5 if that zero is sharp. The strongest peak of energy loss can lie far higher. Over 8 eV ε₁ often grazes zero, so the plasmon can be many eV wide, and another zero could have counted. Its energy hasn't been tested against measurement."], "structure": {"cell": {"a": 3.988, "c": 4.052}, "sites": [["Pt", "2e", 0, 0.5, 0.5], ["Pd", "1a", 0, 0, 0], ["In", "1c", 0.5, 0.5, 0]], "relaxed_in": "r²SCAN", "starting_structure": "a calculated one from the Alexandria database"}, "values": {"unscreened_plasma_energy_of_free_electrons_eV": 4.96, "least_unscreened_plasma_energy_over_polarisations_eV": 4.63, "polarisation_of_plasmon_and_onset": "none, as they are those of the mean ε", "lowest_plasmon_eV": 22.42, "interband_onset_eV": null, "reflectance_percent": {"450 nm": 61, "550 nm": 63, "633 nm": 65, "650 nm": 65}, "permittivity_at_633_nm": {"ε1": -8.4, "ε2": 27}, "interband_ε2": {"0.5 eV": 31, "0.75 eV": 32, "1 eV": 29, "1.25 eV": 29, "1.5 eV": 39, "2 eV": 26, "3 eV": 13, "5 eV": 7.1}, "plasmonic_quality_−ε1/ε2_at_633_nm": 0.31, "colour_CIELAB": {"L*": 83, "a*": 1, "b*": 2, "C*": 2}, "sunlight_absorbed_by_an_opaque_piece_percent": 36, "daylight_through_a_10_nm_film_percent": 19, "width_of_hyperbolic_range_eV": 0.0, "absorption_of_a_small_sphere_in_water_um2_per_um3": {"400 to 700 nm": 14, "700 to 1350 nm": 4.0}, "mean_interband_ε2_from_800_to_2500_nm": 31}, "ground_state": {"method": "r²SCAN", "program": "dft", "energy_above_hull_meV_per_atom": 5, "magnetic_order": "none"}, "notes_on_the_results": {"notes": ["The free electrons' plasma energy is 4.96 eV (5.1 across c and 4.6 along c). The mean ε₁ first rises through zero at 1.12 eV, but with an ε₂ of 28 that is too damped to count as a plasmon. The lowest zero that is sharp, or has little loss, is the plasmon at 22.42 eV.", "Up to 8 eV, the mean ε₂ of the transitions between bands has local peaks of 41 at 1.6 eV and 7.1 at 5.0 eV. It is already over 1 at 0.3 eV, the lowest energy that is looked at, so no onset is given. A clear window, in which it stays under 1 just above the plasmon, is looked for only where the plasmon lies under 5 eV.", "At 633 nm, depending on the polarisation, it reflects 62% across c and 70% along c, a contrast of 9 points by the unrounded values.", "Between 0.5 and 5 eV, a small sphere of it in water absorbs with its most prominent peak at 4.32 eV, where its cross-section for each volume is 70 μm² per μm³ and ε is −1.6 + 5.8i for the polarisation that absorbs most. The sphere's plasmon needs ε₁ near −3.5 and a small ε₂.", "From 5.42 eV to 6.00 eV, ε₁ is negative for one polarisation and positive for another, and that is the widest of several such stretches. But to count as hyperbolic it has to be larger in size than ε₂ in both, and no such range is 0.05 eV wide. Within that stretch it comes nearest at 5.58 eV, where ε is −0.41 + 5.2i across c and 0.39 + 5.4i along c."]}, "run_times": {"this_property": ["r²SCAN single point with independent-particle optics (4 atoms, 896 k-points, 36 empty bands, k·p interpolation between the k-points): 10 min on 4 vCPUs (AMD EPYC)."]}}